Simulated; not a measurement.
{"material": "rutile TiO₂ with 1 V for Ti and 1 N for O in 8 formula units, in the lowest arrangement found, stress-free", "wanted": "its permittivity, soft modes and gap, as a capacitor's dielectric", "series": ["rutile TiO₂ with 1 M for Ti and 1 N for O in 8 formula units, in the lowest arrangement found, stress-free: M changes", "rutile TiO₂ with n times 1 V for Ti and 1 N for O, in the lowest arrangement found, stress-free: the share changes"], "method": "Plane-wave PAW DFT in VASP 6.6.1 (a patched build, r10), at 0 K and without spin, in a neutral periodic cell, Ti₇VO₁₅N. It has a cutoff of 600 eV, mostly the GW potentials, a correction for Pulay stress, and 16 k-points, moved a quarter of a step off Γ. The learned potential PET-MAD relaxed all 5 distinct arrangements of the added and missing atoms. It then searched for distortions from 184 shaken starts, and PBEsol relaxed its lowest 2 minima and went on from the lowest. The arrangements had two searches, of which the second and longer favoured symmetric ones, and replaced the first only if PBEsol put it 3 meV per formula unit lower. Each functional relaxed the atoms and the lattice itself, and went on downhill wherever a vibration at Γ was unstable, alone or with a strain, whose stiffness was taken from the learned potential. So only distortions with this cell's period were tried. Force constants are by central differences: along all 69 directions in PBEsol, and along the soft and polar ones (13 in r²SCAN+rVV10 and 12 in the LDA) in the others, with PBEsol's between the rest. Optical permittivities and Born charges are by perturbation theory, which VASP doesn't have for meta-GGAs. So each permittivity that is labelled r²SCAN+rVV10 has that functional's structure and forces, but PBEsol's optical part and Born charges on that structure. For fields of 1 MV/cm, the atoms are relaxed at fixed strain under the field's forces on their zero-field Born charges, with the symmetry that the field leaves. Gaps are on a finer mesh through Γ. A hybrid's is for the r²SCAN+rVV10 structure, as PBEsol's gap there plus the hybrid's change from it on a coarse mesh. The dielectric-dependent hybrid is PBE0 with its share of exact exchange set to 1 over PBEsol's mean optical permittivity there.", "definitions": "Permittivities are relative and at fixed strain, for one domain with classical ions at 0 K, and have no part from moving walls, hopping defects or carriers. a, b and c are the conventional axes of the ideal rutile structure, as this cell deforms them. Where it shears them, values along a, b and c are along the three perpendicular directions that lie nearest to them. A mean is a third of the trace. A numerical range is for every force constant being 0.1 eV/Å² stiffer or softer, and a permittivity is given as over a value where a direction that carries a dipole is too flat to resolve. The permittivity between two fields is the change in electric displacement over the change in field, each applied to the relaxed cell. An axis's soft mode is the lowest transverse vibration that gives at least a tenth of the ions' permittivity along it, or else the one that gives most. Where several give about a tenth, a slight change in the forces can change which that is. A negative frequency is an imaginary one. A polar distortion is one that allows a polarisation which the ions on their ideal sites wouldn't, and may be only a dopant's off-centring. Shifts are from the nearest ideal sites, less the anions' mean shift. Their polarisation has no part from the electrons, and includes that of the atoms that move around a dopant or vacancy, which isn't ferroelectricity. Space groups hold within 0.012 Å, and coordinations are Hoppe's effective ones. A cell's framework is the bonds of the cations on Ti's sites, up to 1.3 times each one's mean length. The cell counts as its phase while it keeps most of the ideal framework's bonds, gains few others, and keeps roughly its shape, so it may be tilted, distorted, or rebuilt around a dopant.", "known_errors": ["Against measurements, where the first method is judged by marks that were set beforehand. In these checks alone, a cell with any polar distortion counts as having a 1/ε of 0, since none of the measured crystals is ferroelectric.", "1/ε of rutile, anatase, SnO₂ and GeO₂ at room temperature, in r²SCAN+rVV10, PBEsol and the LDA: 7 values are off by a mean 27%, 31% and 21%, or with signs −23%, −31% and −19% (mark 20%). That misses.", "1/ε of rutile, titanates and BaZrO₃ under 50 K, in r²SCAN+rVV10, PBEsol and the LDA: 6 values are off by a mean 32%, 49% and 31%, or with signs −27%, −49% and −2.7% (mark 20%). That misses.", "1/ε between undoped oxides or their axes, in r²SCAN+rVV10, PBEsol and the LDA: 20 changes are off by 23%, 24% and 26% of their mean size (mark 50%); the sign is right in 20, 20 and 20 of 20 (mark 80%). That passes. Scored again afterwards, with each polar cell's own permittivity: 20 changes are off by 24%, 26% and 26% of their mean size; the sign is right in 20, 19 and 20 of 20.", "1/ε with doping or alloying, in rutile, perovskites and MgO, where Al in rutile has only a sign, in r²SCAN+rVV10, PBEsol and the LDA: 7 changes are off by 132%, 122% and 136% of their mean size (mark 50%); the sign is right in 8, 5 and 7 of 10 (mark 80%). That misses. Scored again afterwards, with each polar cell's own permittivity: 7 changes are off by 62%, 72% and 63% of their mean size; the sign is right in 8, 6 and 7 of 10.", "SrTiO₃'s permittivity between ±1 MV/cm at room temperature, from a fit that is probably extrapolated, and which of two directions in rutile a field lowers more, in r²SCAN+rVV10, PBEsol and the LDA: 1 value is off by 39%, 54% and 17%, or with signs 39%, 54% and 17% (mark 30%); the sign is right in 1, 1 and 1 of 1 (mark 100%). That misses.", "Undoped oxides' soft modes at room temperature, in r²SCAN+rVV10, PBEsol and the LDA: 11 values are off by a mean 17%, 27% and 15%, or with signs −14%, −27% and −9% (mark 15%). That misses.", "Undoped oxides' lattice constants at room temperature, in r²SCAN+rVV10, PBEsol and the LDA: 12 values are off by a mean 0.2%, 0.3% and 1.2%, or with signs −0.2%, −0.3% and −1.2% (mark 0.5%). That passes.", "Undoped oxides' optical permittivity, which for the first method is PBEsol's on its structure, in r²SCAN+rVV10, PBEsol and the LDA: 7 values are off by a mean 15%, 16% and 15%, or with signs 15%, 16% and 15% (mark 10%). That misses.", "Undoped oxides' gaps, mostly optical ones, in HSE06, the dielectric-dependent hybrid, r²SCAN+rVV10, PBEsol and the LDA: 18 values are off by a mean 8%, 6%, 29%, 42% and 40%, or with signs −2.6%, 3.0%, −29%, −42% and −40% (mark 10%); 11 changes are off by 38%, 20%, 38%, 48% and 43% of their mean size (mark 50%); the sign is right in 10, 11, 10, 9 and 10 of 11 (mark 80%). That passes.", "Undoped rutile TiO₂ is much too soft here. Its permittivity in r²SCAN+rVV10 is about 270 along a and 440 along c, against a measured 90 and 167 at room temperature, and 115 and 251 at 4 K (Samara and Peercy). So it probably turns polar too readily with strain or dopants. In PBEsol even the stress-free crystal distorts, by its vibration at (½, ½, ¼), which the real one doesn't.", "A ferroelectric cell's permittivity is that of one frozen domain. So a dopant or strain that makes it more polar can lower it here, and yet raise it at room temperature, by bringing the Curie point nearer. No such permittivity has a check against measurements.", "A finer k-mesh moved a soft mode's force constant by up to 0.1 eV/Å² in rutile, anatase and SrTiO₃, which is about 3% of a permittivity of 100, and 30% of one of 1,000. Equivalent axes can differ by as much. Four cases were repeated whole on finer meshes, which moved their gaps by under 1%.", "In the first 63 repeats in Quantum ESPRESSO, with other potentials, PBEsol's 1/ε differed by a median 3%. Soft crystals differed more: KTaO₃'s permittivity was about 330 here and 2,500 there, and BaO's 109 and 75.", "A doped cell is one arrangement, and not an average over them. So the arrangement, and the cell's shape, can decide the sign of a change, and of a trend with the share.", "The learned potential slightly favours polar forms. Of the first 135 cells that were searched again from another seed, two ended lower, by 1 and 4 meV per formula unit. "], "doubts": ["Some of these results are doubtful; see the notes after them."], "static_permittivity_along_a_b_c": {"r²SCAN+rVV10": [110, 110, 198], "PBEsol": [120, 120, 252], "LDA": [108, 108, 190]}, "mean_static_permittivity": {"r²SCAN+rVV10": 139, "PBEsol": 164, "LDA": 135}, "principal_static_permittivities": {"r²SCAN+rVV10": [106, 110, 202], "PBEsol": [115, 117, 260], "LDA": [103, 110, 192]}, "optical_permittivity_along_a_b_c": {"PBEsol on the r²SCAN+rVV10 structure": [7.55, 7.55, 8.99], "PBEsol": [7.51, 7.51, 8.91], "LDA": [7.71, 7.71, 9.14]}, "along c (the most polarisable axis in PBEsol)": {"static_permittivity's_numerical_range": {"r²SCAN+rVV10": [189, 208], "PBEsol": [235, 273], "LDA": [182, 200]}, "permittivity_between_fields_of_±1_MV_per_cm": {"r²SCAN+rVV10": 182, "PBEsol": 233, "LDA": 182}, "polarisation_gained_in_each_field_uC_per_cm2": {"r²SCAN+rVV10": [16.85, 15.27], "PBEsol": [25.4, 15.62], "LDA": [17.91, 14.16]}, "energy_stored_in_each_field_J_per_cm3": {"r²SCAN+rVV10": [8.19, 7.24], "PBEsol": [12.5, 6.86], "LDA": [9.03, 6.63]}}, "soft_mode_along_a_b_c_per_cm": {"r²SCAN+rVV10": [74, 74, 90], "PBEsol": [67, 67, 80], "LDA": [74, 74, 125]}, "its_share_of_the_ions'_permittivity": {"r²SCAN+rVV10": [0.11, 0.11, 0.14], "PBEsol": [0.17, 0.17, 0.3], "LDA": [0.13, 0.13, 0.32]}, "the_cell's_lowest_and_highest_optical_vibration_per_cm": {"PBEsol": [62, 959]}, "gap_eV": {"r²SCAN+rVV10": 1.93, "PBEsol": 1.63, "LDA": 1.58, "HSE06": 3.13, "dielectric-dependent hybrid": 2.73}, "dielectric-dependent_hybrid's_share_of_exact_exchange": 0.125, "space_group": {"r²SCAN+rVV10": "Cm, whose arrangement is itself polar", "PBEsol": "Cm, whose arrangement is itself polar", "LDA": "Cm, whose arrangement is itself polar"}, "a_b_c_A": {"r²SCAN+rVV10": [4.596, 4.596, 2.944], "PBEsol": [4.604, 4.604, 2.934], "LDA": [4.561, 4.561, 2.912]}, "angles_deg": {"r²SCAN+rVV10": [90.2, 90.2, 89.1], "PBEsol": [90.3, 90.3, 89.2], "LDA": [90.2, 90.2, 89.3]}, "volume_per_formula_unit_A3": {"r²SCAN+rVV10": 31.1, "PBEsol": 31.1, "LDA": 30.28}, "mean_polar_shift_of_Ti_along_a_b_c_A": {"r²SCAN+rVV10": [-0.007, -0.007, -0.061], "PBEsol": [-0.006, -0.006, -0.084], "LDA": [-0.002, -0.002, -0.064]}, "polarisation_of_the_ions'_shifts_by_formal_charges_uC_per_cm2": {"r²SCAN+rVV10": 17.8, "PBEsol": 22.2, "LDA": 18.6}, "what_explains_them_in_r²SCAN+rVV10": {"by_element": {"V": {"mean_bond_A": 1.821, "shortest_bond_A": 1.643, "coordination": 4.3, "largest_shift_A": 0.27, "mean_PBEsol_born_charge_along_a_b_c_e": [5.36, 5.36, 6.42]}, "Ti": {"mean_bond_A": 1.949, "shortest_bond_A": 1.842, "coordination": 5.8, "largest_shift_A": 0.14, "mean_PBEsol_born_charge_along_a_b_c_e": [6.14, 6.14, 7.48]}, "O": {"largest_shift_A": 0.09, "mean_PBEsol_born_charge_along_a_b_c_e": [-3.06, -3.06, -3.69]}, "N": {"largest_shift_A": 0.09, "mean_PBEsol_born_charge_along_a_b_c_e": [-2.39, -2.39, -3.53]}}, "framework's_bonds": {"ideal": 48, "lost": 0, "new": 0}, "valence_edge": {"over_the_mean_potential_at_the_oxygen_cores_eV": 122.91, "elements'_shares": {"O": 0.82, "N": 0.09, "V": 0.05}}, "conduction_edge": {"over_the_mean_potential_at_the_oxygen_cores_eV": 124.84, "elements'_shares": {"V": 0.51, "Ti": 0.41, "O": 0.07}}}, "changes": {"from": "rutile TiO₂, stress-free", "1000 over the mean static permittivity": {"r²SCAN+rVV10": 4.1, "PBEsol": 4.0, "LDA": 3.3, "methods_agree_on_the_sign": "yes"}, "the permittivity between fields of ±1 MV/cm along the most polarisable axis": {"r²SCAN+rVV10": -122.0, "PBEsol": -182.0, "LDA": -90.0, "methods_agree_on_the_sign": "yes"}, "the gap, in eV": {"r²SCAN+rVV10": -0.28, "PBEsol": -0.24, "LDA": -0.26, "HSE06": -0.27, "dielectric-dependent hybrid": -0.27, "methods_agree_on_the_sign": "yes"}}, "r²SCAN+rVV10_structure": {"cell_A": [[4.63, 4.631, -0.018], [4.562, -4.562, 0.0], [-4.585, -0.023, -5.88]], "fractional_positions": {"V": "0.4186 0.8877 0.7755", "Ti": "0.1288 0.6322 0.2645; 0.8703 0.3818 0.7635; 0.2377 0.2510 0.5020; 0.6228 0.1319 0.2637; 0.0196 0.9996 0.9993; 0.7630 0.7501 0.5002; 0.4869 0.4998 0.9996", "O": "0.3700 0.1757 0.7468; 0.3700 0.5711 0.7468; 0.0390 0.7427 0.4854; 0.4450 0.7554 0.5109; 0.1288 0.3187 0.2466; 0.1288 0.9279 0.2466; 0.1912 0.4983 0.9966; 0.8787 0.0700 0.7473; 0.8787 0.6774 0.7473; 0.5529 0.2510 0.5019; 0.9405 0.2461 0.4921; 0.6153 0.4270 0.2466; 0.3073 0.9943 0.9886; 0.6153 0.8196 0.2466; 0.8008 0.5000 0.0001", "N": "0.6897 0.9908 0.9816"}}, "notes_on_the_results": {"doubts": ["In r²SCAN+rVV10, PBEsol and the LDA the cell is polar, so its permittivity may be a frozen ferroelectric's, and far from that at room temperature."]}, "run_times": ["a search with the learned potential PET-MAD, 3 runs (24 atoms): 65 to 92 s each on 16 vCPUs (Intel Xeon).", "a search with the learned potential PET-MAD, 3 runs (24 atoms): 103 to 173 s each on 32 vCPUs (AMD EPYC, Intel Xeon).", "PBEsol relaxation in VASP, 10 runs (24 atoms): 99 to 768 s each on 16 vCPUs (AMD EPYC, Intel Xeon).", "PBEsol forces on displaced atoms in VASP, 12 runs (24 atoms): 799 to 1,323 s each on 16 vCPUs (AMD EPYC, Intel Xeon).", "r²SCAN+rVV10 relaxation in VASP, 4 runs (24 atoms): 357 to 1,819 s each on 16 vCPUs (AMD EPYC).", "PBEsol permittivity and Born charges by perturbation theory in VASP, 3 runs (24 atoms): 963 to 1,379 s each on 16 vCPUs (AMD EPYC).", "r²SCAN+rVV10 forces on displaced atoms in VASP, 8 runs (24 atoms): 674 to 1,913 s each on 16 vCPUs (AMD EPYC).", "r²SCAN+rVV10 relaxation under constant forces in VASP, 4 runs (24 atoms): 810 to 4,480 s each on 16 vCPUs (AMD EPYC).", "r²SCAN+rVV10 levels on a fine mesh in VASP (24 atoms): 860 s on 16 vCPUs (AMD EPYC).", "PBEsol relaxation under constant forces in VASP, 2 runs (24 atoms): 607 to 641 s each on 16 vCPUs (AMD EPYC).", "PBEsol levels on a fine mesh in VASP, 4 runs (24 atoms): 232 to 456 s each on 16 vCPUs (AMD EPYC).", "LDA relaxation in VASP, 3 runs (24 atoms): 150 to 403 s each on 16 vCPUs (AMD EPYC, Intel Xeon).", "LDA forces on displaced atoms in VASP, 4 runs (24 atoms): 316 to 794 s each on 16 vCPUs (AMD EPYC, Intel Xeon).", "LDA permittivity and Born charges by perturbation theory in VASP (24 atoms): 1,158 s on 16 vCPUs (Intel Xeon).", "LDA relaxation under constant forces in VASP, 2 runs (24 atoms): 348 to 496 s each on 16 vCPUs (AMD EPYC).", "LDA levels on a fine mesh in VASP (24 atoms): 372 s on 16 vCPUs (AMD EPYC).", "HSE06 single point in VASP, 3 runs (24 atoms): 571 to 775 s each on 32 vCPUs (AMD EPYC).", "dielectric-dependent hybrid single point in VASP (24 atoms): 1,267 s on 32 vCPUs (AMD EPYC)."]}